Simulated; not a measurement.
{"material": "Pd(001) on AlPO₄(10−12) (berlinite structure)", "family": "metal films on oxides and halides", "design": {"metal": "Pd(001)", "substrate": "AlPO4(10-12)"}, "interface": "Pd(001) on AlPO₄(10−12) (berlinite structure)", "metal_structure": "fcc", "model": "A clean film on a clean face, at 0 K. It is strained to a common cell with at least six of its atoms to a layer, and never to a smaller one or a multiple of that, even where the two lattices match, so it usually meets the face at many different sites. The work of adhesion is the work to part them, or twice the metal's surface energy if that is less. The contact angle follows from it by the Young–Dupré equation.", "method": "r²SCAN+rVV10 with PAW, in the DFT code. The learned potential PET-MAD searched for the face's reconstruction and the film's placing, and DFT relaxed the lowest that it found, with the ceramic's lower half held and the film's outer layers rigid. There is no dipole correction. The search had left different reconstructions on the slab's top and its underside, and the film was laid on each. The first is the top's, and the second is the underside's, copied to the top. The work is counted from the more stable interface, which is the second, to the lower of the two bare slabs and of the two free films. The structures, the distances and the work before the sides relax are that interface's. The ceramic's surface energy is that of a slab with the lower of those two reconstructions on both sides, by r²SCAN+rVV10, with its own PAW datasets and a smooth cutoff centred on 540 eV. Each material's crystal, the ceramic's surface energy and the metal's were calculated once beforehand, and aren't among this design's timed runs. The crystals are from the DFT code, and a surface energy whose method isn't given above is from the DFT code.", "check_against_measurements": {"summary": "The work of adhesion was compared with published wetting, mostly read at second hand (Harding 1970, Ogino 1973, Li 1992, Gladkikh 2015, and others). Nearly all is of liquid drops, whose works were divided by 0.78, the median ratio of the liquids' measured tensions to the calculated surface energies. On 46 pairs, changes were 0.73 J/m² off, against 0.84 for predicting none, but changes of substrate alone were no better than predicting none, and Fe, Co and Ni on silica came out about 1 J/m² too low. So the least change is supported only for a change of metal. A single contact angle, fitted to all pairs, does better, at 0.60. Pairs that reacted in the laboratory were left out, though some are allowed here, such as Ti on MgO. The angle was not scored, and the height and the barrier are unchecked. Three pairs that were found later, on Y₂O₃ and BaTiO₃, were missed by 0.4 to 0.6 J/m², and leave those figures nearly as they are. Only 16 of the listed crystals were compared, so the rest are unchecked, as are films of Sb, Bi and compounds.", "properties": {"work of adhesion": {"bar": "missed, with an error in a change of 0.73 J/m² where at most 0.45 was allowed, and 73% of signs right where 80% were needed", "least_change_taken_as_resolved": "0.8 J/m²"}}, "failed": {"a work of adhesion's change between two substrates": "an error in a change of 0.68 J/m², against a bar of 0.45 and 0.60 for predicting no change"}}, "caution": "Some of these results are doubtful; see the notes after them.", "work_of_adhesion_J_per_m2": 0.73, "work_to_part_J_per_m2": 0.73, "work_to_part_before_sides_relax_J_per_m2": 1.44, "work_to_part_by_PET_MAD_J_per_m2": 0.47, "given_back_as_sides_relax_J_per_m2": {"film": 0.03, "ceramic": 0.68}, "contact_angle_degrees": 131, "metal_surface_energy_J_per_m2": 2.1, "ceramic_surface_energy_mean_of_both_faces_J_per_m2": 1.08, "first_layer_above_highest_ceramic_atom_angstrom": 1.76, "first_layer_to_nearest_ceramic_atom": {"Pd–O": {"least_angstrom": 2.11, "mean_angstrom": 2.81, "film_atoms": 17, "film_atoms_near_the_least": 5, "near_means_within_angstrom": 0.35}, "Pd–Al": {"least_angstrom": 2.39, "mean_angstrom": 3.55, "film_atoms": 17, "film_atoms_near_the_least": 3, "near_means_within_angstrom": 0.35}, "Pd–P": {"least_angstrom": 3.01, "mean_angstrom": 3.7, "film_atoms": 17, "film_atoms_near_the_least": 2, "near_means_within_angstrom": 0.35}}, "in_the_top_angstrom_of_a_cell_of_the_bare_face": "5 O, for the reconstruction under the film", "area_angstrom2": 135.0, "film_principal_strains": [0.0661, -0.0165], "angle_as_laid_between_film_shortest_in_plane_bond_and_face_shortest_repeat_degrees": 35.2, "k_mesh": [3, 2, 1], "electron_barrier_with_HSE06_edges_eV": 3.59, "ceramic_HSE06_gap_on_its_mesh_eV": 7.84, "barrier_range_over_the_middle_atoms_eV": 0.54, "barrier_definition": "The bulk's HSE06 conduction edge, lined up on the electrostatic potential at the slab's middle atoms, less the slab's r²SCAN+rVV10 Fermi level. The range is the span of those atoms' line-ups. That span is between single sites of a thin, relaxed slab, and isn't the mean's error. In 173 test designs the innermost atoms alone moved the mean by at most about 0.25 eV.", "crystals": ["AlPO₄ is indexed in P3221, with a = 4.892 Å, c = 10.889 Å, as DFT relaxed it. It started from the Crystallography Open Database's entry 9006404, which PET-MAD relaxed first."], "structure_relaxed_by_PET_MAD": {"cell_angstrom": [[3.269, -9.221, 0.0], [14.638, 0.0, 0.0], [0.0, 0.0, 27.518]], "elements": ["O", "O", "O", "O", "Al", "Al", "P", "P", "O", "O", "O", "O", "O", "O", "O", "O", "Al", "Al", "P", "P", "O", "O", "O", "O", "O", "O", "O", "O", "P", "P", "Al", "Al", "O", "O", "O", "O", "O", "O", "O", "O", "Al", "Al", "P", "P", "O", "O", "O", "O", "O", "O", "O", "O", "Al", "Al", "P", "P", "O", "O", "O", "O", "O", "O", "O", "O", "P", "P", "Al", "Al", "O", "O", "O", "O", "O", "O", "O", "O", "Al", "Al", "P", "P", "O", "O", "O", "O", "O", "O", "O", "O", "Al", "Al", "P", "P", "O", "O", "O", "O", "O", "O", "O", "O", "P", "P", "Al", "Al", "O", "O", "O", "O", "Pd", "Pd", "Pd", "Pd", "Pd", "Pd", "Pd", "Pd", "Pd", "Pd", "Pd", "Pd", "Pd", "Pd", "Pd", "Pd", "Pd", "Pd", "Pd", "Pd", "Pd", "Pd", "Pd", "Pd", "Pd", "Pd", "Pd", "Pd", "Pd", "Pd", "Pd", "Pd", "Pd", "Pd", "Pd", "Pd", "Pd", "Pd", "Pd", "Pd", "Pd", "Pd", "Pd", "Pd", "Pd", "Pd", "Pd", "Pd", "Pd", "Pd", "Pd", "Pd", "Pd", "Pd", "Pd", "Pd", "Pd", "Pd", "Pd", "Pd", "Pd", "Pd", "Pd", "Pd", "Pd", "Pd", "Pd", "Pd"], "positions_angstrom": [[14.556, -4.508, 5.5], [16.19, -9.118, 5.5], [7.607, -4.986, 5.698], [5.972, -0.375, 5.698], [6.12, -4.339, 6.578], [7.754, -8.949, 6.578], [13.408, -4.277, 6.524], [15.042, -8.887, 6.524], [9.631, -3.502, 6.206], [11.266, -8.113, 6.206], [4.038, -7.967, 6.301], [2.404, -3.357, 6.301], [12.474, -5.483, 6.6], [10.839, -0.872, 6.6], [5.075, -5.73, 6.672], [3.44, -1.119, 6.672], [17.453, -9.068, 6.848], [15.818, -4.457, 6.848], [8.536, -4.394, 6.794], [10.171, -9.005, 6.794], [12.492, -3.057, 6.367], [14.127, -7.667, 6.367], [6.528, -7.723, 6.532], [4.894, -3.112, 6.532], [14.327, -4.064, 7.758], [15.962, -8.674, 7.758], [7.432, -3.61, 7.563], [9.066, -8.22, 7.563], [5.172, -7.215, 7.008], [3.538, -2.605, 7.008], [10.898, -2.571, 6.966], [12.533, -7.181, 6.966], [9.191, -5.428, 7.722], [7.557, -0.817, 7.722], [16.612, -5.625, 7.93], [14.977, -1.015, 7.93], [4.978, -7.388, 8.524], [3.343, -2.778, 8.524], [10.481, -2.66, 8.684], [12.116, -7.27, 8.684], [9.054, -5.771, 9.461], [7.42, -1.161, 9.461], [14.74, -1.158, 9.464], [16.375, -5.768, 9.464], [12.875, -5.079, 9.555], [11.241, -0.469, 9.555], [5.719, -4.921, 9.564], [4.084, -0.31, 9.564], [13.861, -2.377, 9.752], [15.496, -6.988, 9.752], [8.105, -7.186, 9.836], [6.471, -2.576, 9.836], [4.72, -6.314, 9.888], [3.085, -1.703, 9.888], [10.406, -1.707, 9.888], [12.04, -6.318, 9.888], [15.644, -4.514, 9.94], [17.279, -9.124, 9.94], [8.142, -4.417, 10.114], [9.772, -9.025, 10.111], [3.078, -5.88, 10.171], [1.444, -1.26, 10.17], [10.624, -5.851, 10.141], [8.994, -1.23, 10.13], [6.697, -4.001, 10.316], [8.329, -8.608, 10.323], [14.021, -4.012, 10.286], [15.651, -8.618, 10.279], [10.894, -2.493, 11.117], [12.535, -7.081, 11.132], [5.262, -7.097, 11.363], [3.574, -2.532, 11.359], [6.386, -4.06, 11.846], [8.02, -8.665, 11.857], [13.726, -4.027, 12.036], [15.262, -8.557, 12.0], [10.615, -2.709, 12.821], [12.258, -7.302, 12.837], [4.929, -7.172, 12.856], [3.29, -2.599, 12.864], [14.417, -1.858, 13.09], [16.099, -6.567, 13.307], [8.914, -6.091, 12.081], [7.292, -1.475, 12.008], [4.11, -8.421, 13.162], [2.498, -3.851, 13.223], [9.623, -4.085, 13.442], [11.262, -8.698, 13.386], [6.263, -2.662, 12.886], [7.908, -7.298, 12.951], [13.642, -3.175, 13.308], [15.247, -7.847, 13.355], [4.188, -5.929, 13.322], [2.548, -1.352, 13.336], [11.207, -5.972, 13.327], [9.582, -1.355, 13.271], [6.3, -7.227, 13.601], [4.675, -2.597, 13.567], [12.156, -2.808, 13.578], [13.779, -7.388, 13.669], [9.725, -5.606, 13.301], [8.103, -0.994, 13.229], [2.61, -5.441, 14.009], [0.948, -0.812, 13.85], [14.154, -3.938, 14.526], [15.692, -8.832, 14.424], [7.295, -1.898, 14.242], [8.921, -6.487, 14.345], [10.849, -14.727, 16.329], [9.954, -7.243, 16.326], [10.368, -10.93, 16.383], [12.26, -8.811, 16.348], [14.037, -6.63, 16.252], [12.72, -12.576, 16.327], [14.54, -10.419, 16.274], [16.519, -8.21, 16.256], [18.197, -6.043, 16.249], [15.003, -14.216, 16.324], [16.865, -11.992, 16.299], [18.669, -9.909, 16.262], [20.414, -7.752, 16.252], [19.205, -13.751, 16.122], [20.91, -11.495, 16.288], [8.067, -9.339, 16.357], [8.552, -13.141, 16.308], [5.558, -5.825, 18.182], [7.847, -7.438, 18.198], [8.327, -11.252, 18.21], [10.165, -9.062, 18.226], [11.987, -6.896, 18.194], [10.641, -12.876, 18.208], [12.491, -10.696, 18.212], [14.322, -8.514, 18.173], [16.101, -6.343, 18.154], [12.952, -14.495, 18.19], [14.783, -12.313, 18.182], [16.593, -10.181, 18.17], [18.364, -7.98, 18.174], [17.09, -13.968, 18.165], [18.887, -11.819, 18.174], [20.664, -9.604, 18.197], [21.142, -13.414, 18.171], [10.891, -14.767, 20.072], [9.921, -7.174, 20.072], [10.406, -10.97, 20.072], [12.22, -8.801, 20.072], [14.034, -6.631, 20.072], [12.705, -12.598, 20.072], [14.519, -10.428, 20.072], [16.333, -8.258, 20.072], [18.147, -6.089, 20.072], [15.004, -14.225, 20.072], [16.818, -12.055, 20.072], [18.632, -9.886, 20.072], [20.446, -7.716, 20.072], [19.117, -13.682, 20.072], [20.931, -11.513, 20.072], [8.107, -9.343, 20.072], [8.592, -13.14, 20.072], [5.565, -5.818, 22.018], [7.864, -7.445, 22.018], [8.349, -11.242, 22.018], [10.163, -9.072, 22.018], [11.977, -6.902, 22.018], [10.648, -12.869, 22.018], [12.462, -10.699, 22.018], [14.276, -8.53, 22.018], [16.09, -6.36, 22.018], [12.947, -14.496, 22.018], [14.761, -12.326, 22.018], [16.575, -10.157, 22.018], [18.389, -7.987, 22.018], [17.06, -13.954, 22.018], [18.874, -11.784, 22.018], [20.688, -9.614, 22.018], [21.174, -13.411, 22.018]]}, "structure_relaxed_by_DFT": {"cell_angstrom": [[3.269, -9.221, 0.0], [14.638, 0.0, 0.0], [0.0, 0.0, 27.518]], "elements": ["O", "O", "O", "O", "Al", "Al", "P", "P", "O", "O", "O", "O", "O", "O", "O", "O", "Al", "Al", "P", "P", "O", "O", "O", "O", "O", "O", "O", "O", "P", "P", "Al", "Al", "O", "O", "O", "O", "O", "O", "O", "O", "Al", "Al", "P", "P", "O", "O", "O", "O", "O", "O", "O", "O", "Al", "Al", "P", "P", "O", "O", "O", "O", "O", "O", "O", "O", "P", "P", "Al", "Al", "O", "O", "O", "O", "O", "O", "O", "O", "Al", "Al", "P", "P", "O", "O", "O", "O", "O", "O", "O", "O", "Al", "Al", "P", "P", "O", "O", "O", "O", "O", "O", "O", "O", "P", "P", "Al", "Al", "O", "O", "O", "O", "Pd", "Pd", "Pd", "Pd", "Pd", "Pd", "Pd", "Pd", "Pd", "Pd", "Pd", "Pd", "Pd", "Pd", "Pd", "Pd", "Pd", "Pd", "Pd", "Pd", "Pd", "Pd", "Pd", "Pd", "Pd", "Pd", "Pd", "Pd", "Pd", "Pd", "Pd", "Pd", "Pd", "Pd", "Pd", "Pd", "Pd", "Pd", "Pd", "Pd", "Pd", "Pd", "Pd", "Pd", "Pd", "Pd", "Pd", "Pd", "Pd", "Pd", "Pd", "Pd", "Pd", "Pd", "Pd", "Pd", "Pd", "Pd", "Pd", "Pd", "Pd", "Pd", "Pd", "Pd", "Pd", "Pd", "Pd", "Pd"], "positions_angstrom": [[14.556, -4.508, 5.5], [16.19, -9.118, 5.5], [7.607, -4.986, 5.698], [5.972, -0.375, 5.698], [6.12, -4.339, 6.578], [7.754, -8.949, 6.578], [13.408, -4.277, 6.524], [15.042, -8.887, 6.524], [9.631, -3.502, 6.206], [11.266, -8.113, 6.206], [4.038, -7.967, 6.301], [2.404, -3.357, 6.301], [12.474, -5.483, 6.6], [10.839, -0.872, 6.6], [5.075, -5.73, 6.672], [3.44, -1.119, 6.672], [17.453, -9.068, 6.848], [15.818, -4.457, 6.848], [8.536, -4.394, 6.794], [10.171, -9.005, 6.794], [12.492, -3.057, 6.367], [14.127, -7.667, 6.367], [6.528, -7.723, 6.532], [4.894, -3.112, 6.532], [14.327, -4.064, 7.758], [15.962, -8.674, 7.758], [7.432, -3.61, 7.563], [9.066, -8.22, 7.563], [5.172, -7.215, 7.008], [3.538, -2.605, 7.008], [10.898, -2.571, 6.966], [12.533, -7.181, 6.966], [9.191, -5.428, 7.722], [7.557, -0.817, 7.722], [16.612, -5.625, 7.93], [14.977, -1.015, 7.93], [4.978, -7.388, 8.524], [3.343, -2.778, 8.524], [10.481, -2.66, 8.684], [12.116, -7.27, 8.684], [9.054, -5.771, 9.461], [7.42, -1.161, 9.461], [14.74, -1.158, 9.464], [16.375, -5.768, 9.464], [12.875, -5.079, 9.555], [11.241, -0.469, 9.555], [5.719, -4.921, 9.564], [4.084, -0.31, 9.564], [13.861, -2.377, 9.752], [15.496, -6.988, 9.752], [8.105, -7.186, 9.836], [6.471, -2.576, 9.836], [4.72, -6.314, 9.888], [3.085, -1.703, 9.888], [10.406, -1.707, 9.888], [12.04, -6.318, 9.888], [15.644, -4.514, 9.94], [17.279, -9.124, 9.94], [8.145, -4.41, 10.089], [9.772, -9.02, 10.089], [3.079, -5.878, 10.162], [1.446, -1.26, 10.16], [10.625, -5.846, 10.129], [8.993, -1.228, 10.121], [6.7, -4.001, 10.317], [8.331, -8.608, 10.327], [14.02, -4.011, 10.298], [15.65, -8.619, 10.29], [10.898, -2.498, 11.104], [12.53, -7.089, 11.121], [5.269, -7.136, 11.324], [3.584, -2.557, 11.327], [6.412, -4.068, 11.845], [8.038, -8.665, 11.858], [13.731, -4.038, 12.03], [15.252, -8.583, 11.992], [10.624, -2.682, 12.818], [12.248, -7.284, 12.834], [4.932, -7.202, 12.822], [3.3, -2.627, 12.836], [14.453, -1.872, 13.06], [16.106, -6.577, 13.24], [8.903, -6.082, 12.052], [7.27, -1.46, 11.985], [4.144, -8.464, 13.13], [2.515, -3.882, 13.187], [9.616, -4.059, 13.378], [11.246, -8.682, 13.342], [6.29, -2.675, 12.898], [7.923, -7.295, 12.957], [13.659, -3.17, 13.298], [15.241, -7.842, 13.336], [4.173, -5.962, 13.254], [2.56, -1.38, 13.299], [11.202, -5.939, 13.264], [9.586, -1.315, 13.19], [6.304, -7.213, 13.562], [4.689, -2.617, 13.531], [12.174, -2.781, 13.543], [13.779, -7.36, 13.624], [9.722, -5.58, 13.26], [8.103, -0.976, 13.19], [2.616, -5.47, 14.001], [0.975, -0.838, 13.883], [14.151, -3.95, 14.508], [15.663, -8.819, 14.414], [7.336, -1.895, 14.214], [8.934, -6.454, 14.317], [10.847, -14.703, 16.295], [9.954, -7.236, 16.294], [10.366, -10.927, 16.35], [12.234, -8.805, 16.336], [14.012, -6.629, 16.25], [12.712, -12.572, 16.313], [14.51, -10.418, 16.245], [16.524, -8.205, 16.236], [18.191, -6.032, 16.238], [14.987, -14.218, 16.304], [16.849, -11.974, 16.277], [18.669, -9.892, 16.258], [20.426, -7.75, 16.237], [19.204, -13.748, 16.093], [20.9, -11.472, 16.246], [8.088, -9.326, 16.305], [8.564, -13.126, 16.276], [5.553, -5.81, 18.142], [7.844, -7.427, 18.145], [8.328, -11.235, 18.163], [10.162, -9.056, 18.19], [11.983, -6.891, 18.168], [10.632, -12.864, 18.171], [12.482, -10.694, 18.178], [14.318, -8.51, 18.135], [16.106, -6.337, 18.116], [12.948, -14.492, 18.15], [14.777, -12.304, 18.149], [16.589, -10.168, 18.129], [18.376, -7.967, 18.141], [17.093, -13.956, 18.124], [18.894, -11.811, 18.128], [20.675, -9.6, 18.158], [21.144, -13.393, 18.128], [10.893, -14.758, 20.002], [9.923, -7.164, 20.002], [10.408, -10.961, 20.002], [12.222, -8.791, 20.002], [14.036, -6.622, 20.002], [12.707, -12.588, 20.002], [14.521, -10.419, 20.002], [16.335, -8.249, 20.002], [18.149, -6.079, 20.002], [15.006, -14.216, 20.002], [16.82, -12.046, 20.002], [18.634, -9.876, 20.002], [20.448, -7.706, 20.002], [19.119, -13.673, 20.002], [20.933, -11.503, 20.002], [8.109, -9.334, 20.002], [8.594, -13.131, 20.002], [5.567, -5.808, 21.948], [7.866, -7.435, 21.948], [8.352, -11.232, 21.948], [10.165, -9.062, 21.948], [11.979, -6.893, 21.948], [10.651, -12.859, 21.948], [12.464, -10.69, 21.948], [14.278, -8.52, 21.948], [16.092, -6.35, 21.948], [12.95, -14.487, 21.948], [14.764, -12.317, 21.948], [16.578, -10.147, 21.948], [18.392, -7.978, 21.948], [17.063, -13.944, 21.948], [18.877, -11.775, 21.948], [20.691, -9.605, 21.948], [21.176, -13.402, 21.948]]}, "notes_on_the_results": {"warnings": ["The ceramic's top, from which the height is taken, is at its highest O, and 0.21 Å above the bare face's. Of the atoms in its outer 1 Å, 3 of 11 O have risen by 0.18 to 0.41 Å, 2 of 2 Al have risen by 0.65 to 0.77 Å and 2 of 2 P have risen by 0.31 to 0.35 Å. The rest have kept their heights within 0.1 Å.", "Relaxed from where they part, the two sides would give 0.83 J/m². The work to part is less, since a side lies lower when it's relaxed as it was first made.", "The face's reconstructions come from short searches, so the film or the bare face may prefer yet another."]}, "run_times": ["search of a film's placings with PET-MAD (176 atoms): 360 s on 16 vCPUs (AMD EPYC).", "r²SCAN+rVV10 relaxation of a slab, 6 runs (68 to 176 atoms): 67 to 1,308 s each on 16 vCPUs (AMD EPYC).", "r²SCAN+rVV10 single point of a bare slab, 2 runs (108 atoms): 42 to 148 s each on 16 vCPUs (Intel Xeon).", "r²SCAN+rVV10 single point of a bare film in the DFT code, 2 runs (68 atoms): 166 to 250 s each on 16 vCPUs (Intel Xeon).", "r²SCAN+rVV10 single point of a joined cell, 2 runs (176 atoms): 215 to 419 s each on 16 vCPUs (Intel Xeon).", "r²SCAN+rVV10 single point of a crystal (18 atoms): 4 s on 16 vCPUs (AMD EPYC).", "HSE06 single point of a crystal (18 atoms): 16 s on 16 vCPUs (Intel Xeon).", "search of a film's placings with PET-MAD (176 atoms): 412 s on 16 vCPUs (AMD EPYC).", "r²SCAN+rVV10 relaxation of a joined cell (176 atoms): 1,010 s on 16 vCPUs (Intel Xeon).", "r²SCAN+rVV10 relaxation of a bare slab, 3 runs (108 atoms): 130 to 1,935 s each on 16 vCPUs (Intel Xeon).", "r²SCAN+rVV10 relaxation of a bare film in the DFT code, 2 runs (68 atoms): 302 to 362 s each on 16 vCPUs (Intel Xeon)."]}